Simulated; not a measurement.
{"formula": "Na2Mn2Cl3F3", "space_group": "R32", "property": "refractive index and optical absorption", "method": {"name": "r²SCAN+U by independent particles, moved to HSE06's gap, without excitons, local fields, phonons or spin–orbit coupling", "program": "dft", "known_error": "We have no test on magnets, and in our tests on 54 other crystals with direct gaps over 1.2 eV, it missed the refractive index measured below the gap by 3% on average."}, "notes": ["In a magnet one shift for all transitions is crude, and those within an ion's own shell, which colour many such crystals, are missing.", "The onsets share the error of HSE06's gap. We have no test on such salts of divalent manganese, and in our tests on ten ionic halides without moments, to which it gave 4 to 6 eV, HSE06 was 1.1 to 2.6 eV narrower than the measured band gap.", "The remaining notes are on the crystal's structure and ground state.", "In our tests on five chlorides and bromides, the gap in r²SCAN with a U was up to 1.5 eV too narrow. We have tested no fluoride, whose gap may be several eV too narrow.", "r²SCAN+U can choose the wrong magnetic order, or give one to a crystal that really has none."], "structure": {"cell": {"a": 6.227, "c": 16.178}, "sites": [["Na", "6c", 0, 0, 0.1366], ["Mn", "6c", 0, 0, 0.4095], ["Cl", "9d", 0.3161, 0, 0], ["F", "9e", 0.7422, 0, 0.5]], "relaxed_in": "r²SCAN+U (U = 1.7 eV on Mn)", "starting_structure": "a calculated one, made by putting other elements into a structure from the Materials Project or the Crystallography Open Database and relaxing it with the learned potential PET-OMat"}, "values": {"refractive_index_at_long_wavelengths": 1.62, "electronic_permittivity": 2.63, "refractive_index_at_589_nm": 1.64, "refractive_index_at_589_nm_by_polarisation": {"across c": 1.65, "along c": 1.63}, "birefringence_at_long_wavelengths": 0.013, "birefringence_at_589_nm": 0.014, "abbe_number": 45, "onset_of_direct_absorption_at_1_per_μm_eV": 5.85, "onset_above_band_gap_eV": 0.65, "onset_of_direct_absorption_at_10_per_μm_eV": 5.97, "direct_absorption_at_589_nm_per_μm": 0, "efficiency_of_an_ideal_solar_cell_0.5_μm_thick_by_direct_absorption_percent": 0.0}, "ground_state": {"method": "r²SCAN+U", "program": "dft", "energy_above_hull_meV_per_atom": 41, "magnetic_order": "antiferromagnetic"}, "notes_on_the_results": {"notes": ["Every transition is moved up by 0.81 eV, which makes the least direct gap 5.22 eV, as in HSE06. That is also its band gap, to within 0.02 eV.", "The transition across r²SCAN+U's least direct gap, at Γ, is weak: its Kane energy 2|p|²/m is 0.46 eV, as a mean over polarisations (0.69 across c and 0.00 along c). That is summed over the 2 transitions within about 0.03 eV of the lowest. The first transition at that point whose mean Kane energy is 1 eV or more lies 1.26 eV higher.", "Direct absorption that is under 1 per μm, but can still matter in a thick piece, begins at the least direct gap of 5.22 eV.", "Some polarisation reaches 1 per μm at 5.57 eV, and at 5.96 eV all of them do, a spread of 0.39 eV. By axis, it is first reached at 5.57 eV across c and 5.96 eV along c.", "Up to 12 eV, the mean ε₂, smoothed by 0.1 eV, has peaks of 1.4 at 6.1 eV, 2.7 at 8.3 eV, 2.4 at 9.1 eV and 3.4 at 11.3 eV."]}, "run_times": {"this_property": ["HSE06 single point with band energies (10 atoms, 3×3×3 k-mesh, bands at 4 k-points, spin-polarised): 50 s on 16 vCPUs (Intel Xeon).", "r²SCAN+U single point with independent-particle optics (10 atoms, 6×6×6 k-mesh, 92 bands, k·p interpolation between the k-points, spin-polarised): 2.2 min on 4 vCPUs (Intel Xeon).", "r²SCAN+U single point with independent-particle optics (10 atoms, 6×6×6 k-mesh, 1 k-point for the optics, 30 empty bands, spin-polarised): 90 s on 4 vCPUs (Intel Xeon).", "Together these used 28 vCPU-minutes."]}}